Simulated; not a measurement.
{"material": "R-3c Ti₂O₃(11-20) on P4/mmm CuAu(101)", "family": "joints between two conductors", "design": {"substrate": "CuAu", "film": "Ti2O3", "fit": 1}, "method": "One abrupt interface between two stoichiometric slabs in vacuum, at 0 K, with the film strained to the substrate. Indices are on the axes of each space group's standard setting. Each crystal was relaxed beforehand in r²SCAN+rVV10 in VASP. The learned potential PET-MAD ranked its faces and endings, and with D3 chose the arrangement, and but for magnetic metals and some other magnets set the film's thinning and inner displacements and each slab's far face, which DFT holds as they are. r²SCAN+rVV10 in our DFT code (PAW, 480 eV, dipole correction) relaxed up to 6 Å on each side of the interface, and the same atoms of each slab alone, for up to three pairs of endings. The values are those of the pair with the highest work of separation less the cost of its two cuts, which is the potential's less what the bare slabs gain in DFT.", "check_against_measurements": {"summary": "The works were compared with published values for 30 pairs. The 6 pairs of solid elements, whose values rest on estimated surface energies, were 0.27 J/m² off (root mean square), but the 24 of a metal on a carbide, nitride or boride, mostly measured as liquid drops and then raised by 28% (the median by which the solid metals' calculated surface energies exceed their liquids' measured surface tensions), were 1.3 J/m² too high on average, and their differences hardly beat predicting none (1.15 against 1.26 J/m²). The work functions of 41 faces, nearly all of elements, were 0.31 eV off, and 0.11 eV too low on average. Works between other compounds, and the distance, are unchecked. About a fifth of the library was added after this comparison: most of its magnets, ordered alloys and semimetals, every crystal of over 24 atoms, and those with Pr, Nd or a noble gas.", "properties": {"work of separation": {"bar": "missed, with an error in a change of 1.18 J/m², against a bar of 0.45 and 1.44 for predicting no change", "least_change_taken_as_resolved": "1.45 J/m²"}, "contact potential": {"bar": "missed, with an error in a change of 0.41 eV, against a bar of 0.30 and 0.82 for predicting no change", "least_change_taken_as_resolved": "0.45 eV"}}}, "warnings": ["Nothing tests how far the two crystals would react in time, or whether this interface could be grown. Other faces, endings or oxygen contents can give very different values."], "caution": "Some of these results are doubtful; see the notes after them.", "substrate": {"formula": "CuAu", "space_group": "P4/mmm", "face": "(101)", "cells_in_the_ending": 1, "outer_planes_before_relaxing": "CuAu, CuAu at 2.2 Å", "on_the_relaxed_bare_face": "each element's outermost atom lies at a depth of 0.0 Å for Au and 0.1 Å for Cu", "bare_work_function_eV": 5.01}, "film": {"formula": "Ti2O3", "space_group": "R-3c", "face": "(11-20)", "cells_in_the_ending": 1, "outer_planes_before_relaxing": "O₃, Ti₄ at 0.9 Å, O₃ at 1.8 Å, O₃ at 2.6 Å", "on_the_relaxed_bare_face": "each element's outermost atom lies at a depth of 0.0 Å for O and 0.8 Å for Ti", "note": "The lattice lengths are the unstrained crystal's, and the bare levels the strained film's.", "bare_work_function_eV": 3.93}, "fit": "1 cell of Ti₂O₃(11-20) on 3 of CuAu(101), with [1-10-1] along [1-1-1], in 39.0 Å² and 86 atoms; the film is strained by −1.4% and −2.2% in the plane and +2.0% along its normal", "values": {"work_of_separation_J_per_m2": 1.7, "shortest_distance_across_A": 1.99, "contact_potential_eV": -1.09}, "standard_errors": {}, "definitions": {"work_of_separation_J_per_m2": "The energy to part the interface into two relaxed slabs, with the film still strained.", "shortest_distance_across_A": "The shortest distance between an atom of the substrate and one of the film.", "contact_potential_eV": "The film's work function less the substrate's, on the bare faces that join."}, "search": ["the learned potential PET-MAD, with D3's dispersion, relaxed 32 placings, and has a work of separation of 2.01 J/m² for this one", "CuAu ends, before relaxing and in one cell of its face, in CuAu, CuAu at 2.2 Å", "Ti₂O₃ ends, before relaxing and in one cell of its face, in O₃, Ti₄ at 0.9 Å, O₃ at 1.8 Å, O₃ at 2.6 Å", "CuAu's (101) is (111) on the fcc-like axes that are often used for it"], "other_endings": [], "bonding": "shortest distance across 1.99 Å (O–Cu, the film's atom first); contacts within 1.17 times their covalent radii and 0.7 Å of both atoms' shortest: O–Cu 7.7 per nm² at 1.99–2.08 Å, Ti–Au 10.3 per nm² at 2.70–2.82 Å", "structure": {"cell_A": [[2.898, 4.488, 0.0], [-5.796, 4.488, 0.0], [0.0, 0.0, 38.4]], "symbols": "Cu Au Cu Au Cu Au Cu Au Cu Au Cu Au Cu Au Cu Au Cu Au Cu Au Cu Au Cu Au Cu Au Cu Au Cu Au Cu Au Cu Au Cu Au O O O Ti Ti Ti Ti O O O O O O Ti Ti Ti Ti O O O O O O Ti Ti Ti Ti O O O O O O Ti Ti Ti Ti O O O O O O Ti Ti Ti Ti O O O", "substrate_atoms": 36, "positions_from_the_learned_potential_A": [[-2.9, 8.42, 6.82], [-1.45, 6.15, 6.73], [-2.9, 5.9, 8.95], [-4.35, 3.65, 9.02], [-2.9, 7.85, 11.19], [-1.45, 5.61, 11.19], [-2.89, 5.25, 13.38], [-1.44, 7.49, 13.39], [-2.89, 7.16, 15.58], [-1.46, 4.92, 15.59], [-2.91, 4.55, 17.77], [-1.47, 6.81, 17.81], [-0.0, 3.94, 6.82], [-4.35, 6.15, 6.73], [-0.0, 1.41, 8.95], [1.45, 3.65, 9.02], [-0.0, 3.36, 11.19], [-4.35, 5.61, 11.19], [-0.01, 0.75, 13.39], [1.44, 3.0, 13.39], [-0.03, 2.67, 15.62], [-4.35, 4.92, 15.56], [0.01, 0.09, 17.78], [1.47, 2.35, 17.8], [-2.9, 3.94, 6.82], [-1.45, 1.67, 6.73], [-0.0, 5.9, 8.95], [-1.45, 3.65, 9.02], [-2.9, 3.36, 11.19], [1.45, 5.61, 11.19], [0.0, 5.24, 13.4], [-1.45, 3.0, 13.39], [-2.88, 2.67, 15.63], [1.46, 4.91, 15.6], [-0.01, 4.56, 17.75], [-1.45, 2.33, 17.89], [-2.92, 6.83, 31.67], [-2.83, 2.36, 31.48], [-0.11, 2.32, 31.48], [-4.32, 6.02, 30.8], [1.42, 5.62, 30.61], [-1.51, 7.63, 30.79], [-1.46, 3.56, 30.61], [-3.04, 4.56, 29.96], [-5.7, 4.6, 29.96], [-0.02, 4.58, 29.75], [-1.47, 2.34, 29.07], [-4.29, 6.81, 29.0], [-1.55, 6.84, 29.0], [-0.05, 5.83, 28.1], [-2.94, 5.53, 28.18], [0.01, 3.33, 28.1], [-2.91, 8.12, 28.18], [1.39, 4.61, 27.32], [-1.44, 4.56, 27.32], [-4.37, 4.58, 27.18], [-2.92, 6.83, 26.56], [-2.86, 2.33, 26.38], [-0.09, 2.34, 26.39], [-4.35, 5.86, 25.55], [1.41, 5.55, 25.57], [-1.49, 7.79, 25.55], [-1.45, 3.62, 25.57], [-2.99, 4.58, 24.74], [0.04, 0.1, 24.74], [-0.02, 4.58, 24.59], [-1.47, 2.34, 23.96], [1.51, 2.34, 23.8], [-1.55, 6.82, 23.8], [-0.01, 5.87, 22.97], [-2.94, 5.52, 22.98], [-0.03, 3.29, 22.97], [-2.89, 8.13, 22.99], [1.36, 4.61, 22.21], [-1.4, 4.56, 22.2], [-4.37, 4.58, 22.0], [-2.92, 6.83, 21.39], [-2.82, 2.36, 21.25], [-0.11, 2.33, 21.25], [-4.35, 5.94, 20.32], [1.42, 5.49, 20.37], [-1.48, 7.72, 20.33], [-1.47, 3.67, 20.36], [-3.01, 4.62, 19.82], [-5.72, 4.55, 19.83], [-0.02, 4.59, 19.73]], "relaxed_positions_A": [[-2.9, 8.42, 6.82], [-1.45, 6.15, 6.73], [-2.9, 5.9, 8.95], [-4.35, 3.65, 9.02], [-2.9, 7.85, 11.19], [-1.45, 5.61, 11.19], [-2.9, 5.21, 13.38], [-1.44, 7.44, 13.4], [-2.9, 7.14, 15.58], [-1.45, 4.9, 15.58], [-2.92, 4.51, 17.76], [-1.48, 6.78, 17.81], [-0.0, 3.94, 6.82], [-4.35, 6.15, 6.73], [-0.0, 1.41, 8.95], [1.45, 3.65, 9.02], [0.0, 3.36, 11.19], [-4.35, 5.61, 11.19], [-0.02, 0.7, 13.38], [1.44, 2.95, 13.4], [-0.04, 2.65, 15.62], [-4.36, 4.9, 15.56], [0.01, 0.05, 17.77], [1.46, 2.31, 17.8], [-2.9, 3.94, 6.82], [-1.45, 1.67, 6.73], [-0.0, 5.9, 8.95], [-1.45, 3.65, 9.02], [-2.9, 3.36, 11.19], [1.45, 5.61, 11.19], [0.01, 5.2, 13.38], [-1.45, 2.96, 13.4], [-2.88, 2.66, 15.63], [1.44, 4.88, 15.6], [-0.02, 4.52, 17.76], [-1.46, 2.3, 17.9], [-2.91, 6.82, 31.68], [-2.83, 2.35, 31.5], [-0.11, 2.31, 31.49], [-4.32, 6.01, 30.81], [1.43, 5.61, 30.62], [-1.51, 7.62, 30.81], [-1.46, 3.55, 30.62], [-3.04, 4.56, 29.97], [-5.7, 4.59, 29.97], [-0.02, 4.58, 29.76], [-1.47, 2.33, 29.09], [-4.29, 6.8, 29.01], [-1.55, 6.83, 29.01], [-0.05, 5.82, 28.11], [-2.93, 5.53, 28.2], [0.01, 3.33, 28.12], [-2.91, 8.11, 28.2], [1.4, 4.6, 27.33], [-1.44, 4.55, 27.33], [-4.37, 4.57, 27.19], [-2.92, 6.82, 26.57], [-2.85, 2.32, 26.4], [-0.09, 2.34, 26.4], [-4.35, 5.85, 25.57], [1.41, 5.54, 25.58], [-1.49, 7.79, 25.57], [-1.45, 3.61, 25.58], [-2.98, 4.58, 24.76], [0.05, 0.09, 24.77], [-0.02, 4.57, 24.61], [-1.47, 2.33, 23.98], [1.51, 2.32, 23.81], [-1.55, 6.82, 23.82], [-0.01, 5.87, 22.98], [-2.93, 5.5, 22.99], [-0.03, 3.27, 22.98], [-2.9, 8.13, 23.0], [1.36, 4.6, 22.23], [-1.4, 4.55, 22.22], [-4.36, 4.57, 22.03], [-2.92, 6.82, 21.41], [-2.85, 2.33, 21.26], [-0.09, 2.32, 21.26], [-4.34, 5.93, 20.35], [1.42, 5.48, 20.4], [-1.49, 7.7, 20.35], [-1.46, 3.65, 20.37], [-3.01, 4.62, 19.84], [-5.72, 4.53, 19.84], [-0.01, 4.57, 19.74]], "largest_force_eV_per_A": 0.074}, "notes_on_the_results": {"warnings": ["The calculated cell of CuAu differs in shape from its measured one by over 5%, so the fit and the strains may not be the real crystal's."]}, "run_times": ["structure search with the learned potential PET-MAD and D3 (86 atoms): 173 s on 16 vCPUs (AMD EPYC).", "r²SCAN+rVV10 relaxation of a slab in our DFT code, 3 runs (36 to 86 atoms): 76 to 243 s each on 16 vCPUs (Intel Xeon).", "r²SCAN+rVV10 single point of a slab in our DFT code, 3 runs (36 to 86 atoms): 44 to 323 s each on 16 vCPUs (Intel Xeon)."]}